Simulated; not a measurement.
{"fragment": "cyclo[CH2CH2CH2CH2CH2CH2CHCH]", "formula": "C8H14", "face": "θ-CuAl₂(001)", "about": "Part of a network of reactions for the thermal atomic layer deposition of CuAl2 on itself. The slab was cut from the crystal at rev-vdW-DF2's lattice (a = 6.044, c = 4.870 Å), and is 7.1 Å thick, with its lowest 55% of atoms held and Al outermost. In rev-vdW-DF2 it had the lowest surface energy of 29 endings of 9 low-index faces that aren't polar, each in its smallest cell, at chemical potentials midway between those of the film's equilibria with its two neighbouring solids. In rev-vdW-DF2's tests of this slab with Cl, CO and an adatom, a finer k-mesh than the energies' moved an energy of adsorption by up to 0.07 eV (5.8%), a wider cell (where the site was the same) by 0.02 eV (1.8%), and more held layers by 0.10 eV (8.0%), where the percentages are of those energies' mean size. The film is taken to be this form of the crystal, though it may grow in another, or be amorphous.", "method": "Plane-wave PAW DFT. rev-vdW-DF2 made the structures and vibrations, from starts that learned potentials proposed, and r²SCAN+rVV10, optB88-vdW and RPBE are single points on those structures. optB88-vdW is close kin to rev-vdW-DF2, so their agreement shows little, and RPBE has no dispersion, so it binds large fragments too weakly. A star marks what is adsorbed. Each fragment is alone in its cell on a clean face, where a film that grows is crowded and rough. Energies are electronic, with no zero-point energy unless they say so. The slab is Al64Cu24, with its lowest 48 atoms held, in a cell of 1.46 nm² by 27.5 Å, with a dipole correction. Its k-mesh is 3×3 for structures and 3×3 for energies, which are extrapolated from a Gaussian smearing of 0.2 eV. Each energy had a search for lower electronic states. rev-vdW-DF2's also tested for a magnet, and the other methods have spin only where it found one. Free molecules and solids were relaxed in rev-vdW-DF2 too, in cells and meshes of their own, and each method has one cutoff for them and the slab. Atoms count as bonded within 1.22 times the sum of their covalent radii plus 0.1 Å, and hollows of different stacking aren't told apart. Wavenumbers are with the slab held still, so by the reduced mass the stretch of a bond to one of its atoms is too low, by up to about half where that atom is much the lighter.", "search": "The learned potential PET-MAD relaxed 112 starts, which were made by docking it at random sites. It then tried 96 changes to the lowest. Another learned potential relaxed 144 more starts. DFT relaxed 5 of the proposed structures.", "known_errors": ["Against 9 binding energies of H, O and small molecules on Ru, Rh and Ir, derived from measurements, the mean absolute error was 0.33 eV (29% of the mean size) in rev-vdW-DF2, 0.49 (43%) in r²SCAN+rVV10, 0.33 (29%) in optB88-vdW and 0.29 (25%) in RPBE. In rev-vdW-DF2, all of them were too strong. RPBE's error is mostly that of NH₃ and two alkanes, which it binds too weakly or not at all. In rev-vdW-DF2, 7 differences between them of over 0.2 eV (0.61 on average) were 25% off, and 100% had the right sign. So rev-vdW-DF2 missed our pass mark (0.2 eV and 25%, with differences under 50% off and 85% right in sign). Trends between faces are barely tested. No measured case had a halogen, a precursor or a large ligand, or was on Mo or a compound.", "A random 75 early fragments were searched again, about three times as hard and from another seed. In rev-vdW-DF2 that found a state over 0.1 eV lower (3% of a mean formation energy) in 6 of them, by at most 0.8 eV. The larger ones among them had had about 50 to 65 starts on PET-MAD, where later ones have 112."], "adsorption_energy_eV": {"reaction": "cyclo[CH2CH2CH2CH2CH2CH2CHCH](g) → cyclo[CH2CH2CH2CH2CH2CH2CHCH]*", "rev-vdW-DF2": -1.2, "r²SCAN+rVV10": -1.38, "optB88-vdW": -1.29, "RPBE": -0.19, "range": "1.19 eV, 117% of their mean size (0.18 eV without RPBE)", "signs": "agree"}, "formation_energy_eV": {"reaction": "8 CH4(g) → cyclo[CH2CH2CH2CH2CH2CH2CHCH]* + 9 H2(g)", "rev-vdW-DF2": 5.66, "r²SCAN+rVV10": 6.35, "optB88-vdW": 5.53, "RPBE": 7.87, "range": "2.34 eV, 37% of their mean size (0.82 eV without RPBE)", "signs": "agree"}, "desorption": {"about": "Whole, by detailed balance with an ideal gas, assuming that every collision sticks with no barrier, on 15 sites a nm². It may react sooner. The adsorbate's atoms vibrate harmonically on a rigid slab, with imaginary modes and those under 50 cm⁻¹ raised to that, which understates the entropy of what is loosely bound.", "°C": [200, 300, 400], "rev-vdW-DF2_zero_point_change_on_adsorbing_eV": -0.01, "free_energy_of_adsorption_at_10_Pa_eV": {"rev-vdW-DF2": [0.17, 0.46, 0.74], "r²SCAN+rVV10": [-0.01, 0.27, 0.56], "optB88-vdW": [0.08, 0.37, 0.65]}, "log10_rate_constant_per_s": {"rev-vdW-DF2": [5.7, 7.9, 9.3], "r²SCAN+rVV10": [3.8, 6.3, 8.0], "optB88-vdW": [4.7, 7.1, 8.7], "range": [1.9, 1.6, 1.3]}, "unbound_at_this_structure_or_too_weakly_bound_for_a_rate_in": ["RPBE"]}, "in_rev-vdW-DF2": {"bonded": "C to 1 Al (×2)", "bonds_to_the_slab_Å": {"C1–Al(s)": [2.02], "C3–Al(s)": [2.03]}, "own_bonds_Å": {"C1–C3": 1.55, "C3–C5": 1.54, "C5–C8": 1.54, "C8–C11": 1.54, "C11–C14": 1.54, "C14–C17": 1.53, "C1–C20": 1.54, "C17–C20": 1.53}, "bader_charge_e": -1.33, "bader_charges_e": {"C1": -0.61, "C3": -0.61, "C5": 0.05, "C8": 0.04, "C11": 0.05, "C14": 0.05, "C17": 0.05, "C20": 0.04}, "work_function_eV": {"clean": 4.06, "with_it": 3.95}, "largest_move_of_a_slab_atom_Å": 0.41, "wavenumbers_cm-1": "38 60 69 106 153 164 170 248 263 306 341 362 456 489 523 642 724 764 786 799 817 869 909 937 955 978 995 1038 1046 1061 1085 1102 1123 1171 1206 1213 1237 1268 1274 1281 1306 1318 1322 1333 1346 1353 1404 1410 1426 1432 1444 1450 2842 2848 2869 2888 2898 2908 2913 2918 2925 2934 2937 2950 2957 2968", "poses_and_their_eV_above_it_on_the_structures_mesh": [["C to 1 Al (×2)", 0.0], ["C to 1 Al (×2)", 0.03], ["C to 1 Al (×2)", 0.1]], "structure_Å": "C1 0.00 0.00 2.03; H2 0.92 -0.49 2.39; C3 -1.13 -1.06 2.01; H4 -2.07 -0.59 2.35; C5 -0.85 -2.30 2.89; H6 0.11 -2.75 2.57; H7 -1.62 -3.07 2.69; C8 -0.79 -2.11 4.42; H9 -0.70 -3.12 4.85; H10 -1.76 -1.72 4.79; C11 0.36 -1.24 4.96; H12 0.76 -1.70 5.88; H13 1.20 -1.26 4.24; C14 -0.01 0.21 5.30; H15 0.92 0.79 5.48; H16 -0.55 0.21 6.27; C17 -0.89 0.97 4.30; H18 -1.15 1.95 4.74; H19 -1.85 0.44 4.19; C20 -0.29 1.23 2.92; H21 -0.99 1.91 2.38; H22 0.65 1.81 3.03; Al(s) 0.60 0.62 0.20; Al(s) -1.68 -1.68 0.16"}, "run_times": ["a search for a fragment's poses with the learned potential PET-MAD (110 atoms): 712 s on 16 vCPUs (AMD EPYC).", "relaxations with a learned potential, and not DFT (110 atoms): 25 s on one shared H100.", "rev-vdW-DF2 relaxation of a slab, 6 runs (88 to 110 atoms): 45 to 1,320 s each on 16 vCPUs (AMD EPYC, Intel Xeon).", "rev-vdW-DF2 single point on a slab, with a search for lower electronic states, 3 runs (88 to 110 atoms): 40 to 281 s each on 16 vCPUs (AMD EPYC).", "r²SCAN+rVV10 single point on a slab, with a search for lower electronic states, 2 runs (88 to 110 atoms): 124 to 593 s each on 16 vCPUs (AMD EPYC, Intel Xeon).", "optB88-vdW single point on a slab, with a search for lower electronic states, 2 runs (88 to 110 atoms): 56 to 59 s each on 16 vCPUs (AMD EPYC).", "RPBE single point on a slab, with a search for lower electronic states, 2 runs (88 to 110 atoms): 32 to 51 s each on 16 vCPUs (AMD EPYC).", "rev-vdW-DF2 force constants of an adsorbate by finite differences in the DFT code, 4 runs (110 atoms): 692 to 3,225 s each on 16 vCPUs (AMD EPYC, Intel Xeon)."]}